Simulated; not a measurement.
{"formula": "Mg2Co2Si", "space_group": "P4/mbm", "property": "magnetocrystalline anisotropy and orbital moments", "method": {"name": "r²SCAN with spin–orbit coupling, in the projected form, by second variation, summed by tetrahedra, without the spins' canting", "program": "dft", "known_error": "On 20 ferromagnetic metals in our tests, given their measured structures and orders, it had the measured easy direction for 16 and the anisotropy constant within a factor of two for 10, but another order can reverse its sign. r²SCAN has no unique form for spins that can tilt. On 60 random magnets with small cells, in the DFT code but with smearing, older PAW data and coarser k-meshes, the spin–orbit part in its multicollinear form, which we trust less, differed from the projected form's by a median of 21%, and had the other sign for 6."}, "notes": ["The anisotropy is for 0 K, and includes the dipolar energy. We haven't tested the orbital moments against measurements.", "The remaining notes are on the crystal's structure and ground state.", "r²SCAN puts the magnetic metals Cr, Fe and Co too low in energy beside many of their compounds, so one that has been made can seem unstable, most of all where that element is among its competing phases.", "r²SCAN can give a metal moments that are too large, or that the real one lacks, and can choose the wrong order."], "values": {"anisotropy_constant_MJ_per_m3": 0.14, "anisotropy_energy_meV_per_magnetic_atom": 0.031, "easy_axis": "c", "direction_is_clear_of_the_k_point_error": true, "orbital_moments_μB": {"spins along c": {"Co": 0.05}, "spins along a": {"Co": 0.052}}}, "structure": {"cell": {"a": 5.79, "c": 4.258}, "sites": [["Mg", "4g", 0.1708, 0.6708, 0], ["Co", "4h", 0.3624, 0.8624, 0.5], ["Si", "2b", 0, 0, 0.5]], "relaxed_in": "r²SCAN", "starting_structure": "a calculated one from the Alexandria database"}, "ground_state": {"method": "r²SCAN", "program": "dft", "energy_above_hull_meV_per_atom": 101, "magnetic_order": "antiferromagnetic"}, "notes_on_the_results": {"notes": ["In the calculated order, spins are parallel out to 2.25 Å, and opposed in all of the Co–Co pairs at 3.17 Å and in all at 4.26 Å. The real crystal's pattern can be another.", "Spin–orbit coupling is added to the collinear state by second variation. In r²SCAN the spin moments within atomic spheres are Co ±1.06 μB.", "The easy axis is c. Spins at right angles to it, along a, cost 0.0312 meV per magnetic atom more, so K = 0.140 MJ/m³, to within about 0.022 from the k-points and how they are summed.", "In meV per magnetic atom, the energy along a less that along c is made of +0.0228 from spin–orbit coupling in second variation with smearing, +0.0097 from removing the smearing and −0.0012 from the dipolar fields between the atoms (without a sample's shape). Half the change in each element's spin–orbit energy is Mg −0.0015, Co +0.0231, Si +0.0017. That splits what two elements cause together equally between them, and would add up to the first part if second order were exact.", "Orbital moments are means over a site's atoms, projected on orthogonalised (Löwdin) atomic orbitals, in second variation, and positive where parallel to the atom's spin.", "The dipolar part is summed over the spin density of the run without spin–orbit coupling. It leaves out each atom's field on itself, taking an atom to be all the points that lie nearest to it. With touching spheres as the atoms, it would be −0.0024 meV per magnetic atom, in place of −0.0012.", "In its projected form, r²SCAN sees the spin density only along the direction that is being tested, so a tilt of the spins away from that direction has no exchange field. Symmetry lets the spins cant when they lie along some of these directions. The projected form leaves out the energy of that canting, which can exceed the whole anisotropy, and reverse its sign.", "The finest k-mesh has 1,960 points. The directions' energies are summed on it by tetrahedra, which have no smearing but converge more slowly with the k-mesh. The density, the spin and orbital moments and the elements' shares have a Gaussian smearing of 0.1 eV. The PAW data and the cutoff, of 561 eV, are the defaults of the DFT code."]}, "run_times": {"this_property": ["r²SCAN single point (20 atoms, 245 k-points, spin-polarised): 22 s on 8 vCPUs (Intel Xeon).", "NumPy and SciPy, dipolar sum over the spin density: 7 s on 8 vCPUs (Intel Xeon).", "r²SCAN single point with force-theorem magnetic anisotropy, continued from the converged state (20 atoms, 245 k-points, 1,960-point k-mesh for the non-self-consistent bands, spin-polarised): 6.4 min on 8 vCPUs (Intel Xeon).", "Together these used 55 vCPU-minutes."]}}